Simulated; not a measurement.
{"formula": "Zr3CoAl3Sn2", "space_group": "P-62m", "property": "relaxed structure and formation energy", "method": {"name": "r²SCAN", "program": "dft", "known_error": "On magnetic metals in our tests, it missed measured formation enthalpies by 0.08 eV per atom and volumes by 2% on average. Its competing phases and elements may have used any of our builds. Put on one zero, their energies agreed within 0.13 meV per atom in nine of ten, but about one magnetic run in fifty ended in another state."}, "notes": ["A learned potential took the relaxation's first steps, and DFT finished it. No distortion of lower symmetry was looked for, except any that an order of spins or orbitals brings, so the crystal may be unstable against one.", "The values with spin–orbit coupling rest on a further run, with no atom moved and the spins started along c. All the others leave it out.", "The hull is built from a list of measured and predicted phases of these elements, in the same method. Most of those were relaxed by a learned potential and then loosely by DFT, which in a few left the potential's cell as it was.", "In our tests the cohesive energies of 22 transition metals missed by 0.4 eV per atom on average, and a compound carries its elements' errors in proportion.", "The states at the Fermi level are averaged over about 0.1 eV.", "Our list of phases has no other structure of this formula, so none was compared.", "r²SCAN puts the magnetic metals Cr, Fe and Co too low in energy beside many of their compounds, so one that has been made can seem unstable, most of all where that element is among its competing phases. In our tests, the formation energies of CoSb, Co₂P, Zr₂Co, HfCo₂, FeGe, FeSi and Cr₃Si lay about 0.1 to 0.2 eV per atom above measured ones, but those of Pt's alloys with Cr or Fe (CrPt₃, FePt, FePt₃ and Fe₃Pt) lay about as far below. r²SCAN puts grey tin, the reference for Sn, about 0.1 eV per atom too far below white tin, the metal (against the real difference in Mehl et al., arXiv:2010.07168). So a metal's formation energy can be about 0.1 eV too high for each Sn atom, as our fit to measured intermetallics also finds, with a wide scatter. That changes its energy above the hull only where elemental Sn is a competing phase.", "r²SCAN can give a metal moments that are too large, or that the real one lacks, and can choose the wrong order."], "structure": {"cell": {"a": 7.021, "c": 3.997}, "sites": [["Zr", "3f", 0.3693, 0, 0], ["Co", "1a", 0, 0, 0], ["Al", "3g", 0.7763, 0, 0.5], ["Sn", "2d", "1/3", "2/3", 0.5]], "relaxed_in": "r²SCAN", "before_relaxation": {"source": "a calculated one from the Alexandria database", "space_group": "P-62m", "cell": {"a": 7.058, "c": 3.997}, "sites": [["Zr", "3f", 0.3706, 0, 0], ["Co", "1a", 0, 0, 0], ["Al", "3g", 0.7763, 0, 0.5], ["Sn", "2d", "1/3", "2/3", 0.5]]}}, "values": {"formation_energy_eV_per_atom": -0.508, "energy_above_hull_meV_per_atom": 78, "cohesive_energy_eV_per_atom": 4.85, "band_gap_eV": 0.0, "states_at_fermi_level_per_eV_per_atom": 0.35, "unenhanced_sommerfeld_coefficient_mJ_per_K2_per_mol_of_atoms": 0.82, "density_g_per_cm3": 6.34, "volume_Å3_per_atom": 18.95, "magnetic_order": "ferromagnetic", "kind_of_order_is_decided_in_this_method": true, "net_moment_μB_per_formula_unit": 1.56, "formation_energy_with_spin_orbit_eV_per_atom": -0.509, "band_gap_with_spin_orbit_eV": 0.0, "states_at_fermi_level_with_spin_orbit_per_eV_per_atom": 0.34, "dimensions_of_bonding": 3, "is_polar": false, "nearest_neighbours_Å": {"Co–Al": 2.54, "Zr–Co": 2.59, "Al–Sn": 2.81}, "neighbours": {"Zr": "1 Co at 2.59 Å, 4 Sn at 2.99 Å and 4 Al at 3.02 Å", "Co": "6 Al at 2.54 Å and 3 Zr at 2.59 Å", "Al": "2 Co at 2.54 Å, 2 Al at 2.72 Å, 2 Sn at 2.81 Å and 4 Zr at 3.02 Å", "Sn": "3 Al at 2.81 Å and 6 Zr at 2.99 Å"}, "shortest_distances_of_other_pairs_Å": {"Zr–Zr": 3.85, "Co–Co": 4.0, "Sn–Sn": 4.0}, "lowest_mixture_of_other_formulas": [{"formula": "ZrAl2", "space_group": "P6_3/mmc", "share_of_atoms": 0.333, "formation_energy_eV_per_atom": -0.607, "structure_is_from": "the Materials Project"}, {"formula": "Zr5Sn4", "space_group": "P6_3/mcm", "share_of_atoms": 0.333, "formation_energy_eV_per_atom": -0.65, "structure_is_from": "the Materials Project"}, {"formula": "CoAl", "space_group": "Pm-3m", "share_of_atoms": 0.222, "formation_energy_eV_per_atom": -0.537, "structure_is_from": "the Materials Project"}, {"formula": "ZrSn2", "space_group": "Fddd", "share_of_atoms": 0.111, "formation_energy_eV_per_atom": -0.434, "structure_is_from": "the Materials Project"}], "energy_above_that_mixture_meV_per_atom": 78}, "notes_on_the_results": {"notes": ["The formation energy is relative to ω-Zr (lower in r²SCAN than its usual form), ferromagnetic fcc Co (lower in r²SCAN than its usual form), fcc Al and grey Sn."]}, "run_times": {"relaxation_and_ground_state": ["The learned potential PET-OMat, first guess at the structure, which DFT may not use (9 atoms): 10 s on 4 vCPUs (AMD EPYC).", "r²SCAN single point, 9 runs (9 atoms): from 6 s (225 k-points, light settings) to 49 s (624 k-points, spin-polarised) on 4 vCPUs, summing to 3.1 min.", "r²SCAN single point, 3 runs (spin-polarised): from 37 s (36 atoms, 75 k-points, light settings) to 79 s (18 atoms, 312 k-points) on 16 vCPUs (Intel Xeon), summing to 2.6 min.", "r²SCAN relaxation, 2 runs (spin-polarised): 13 s (9 atoms, 270 k-points, 5 steps) and 85 s (18 atoms, 312 k-points, 4 steps) on 16 vCPUs (Intel Xeon).", "r²SCAN single point (18 atoms, 180 k-points, spin-polarised, light settings): 58 s on 16 vCPUs (Intel Xeon).", "r²SCAN single point (18 atoms, 5×5×5 k-mesh, spin-polarised, light settings): 74 s on 4 vCPUs (Intel Xeon).", "r²SCAN single point with band energies (9 atoms, 624 k-points, bands at 144 k-points, spin-polarised): 29 s on 16 vCPUs (Intel Xeon).", "r²SCAN single point with density of states (9 atoms, 128 k-points, 1,024-point k-mesh for the density of states, spin-polarised): 13 s on 16 vCPUs (Intel Xeon).", "r²SCAN+SOC single point with density of states (9 atoms, 128 k-points, 1,024-point k-mesh for the density of states): 43 s on 16 vCPUs (Intel Xeon).", "Together these used 2.1 vCPU-hours."]}}